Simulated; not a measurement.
{"formula": "Mg3AgIn12", "space_group": "P4/mmm", "property": "plasma frequency and Fermi velocity", "method": {"name": "r²SCAN", "program": "The DFT code and BoltzTraP2 26.3.1", "known_error": "In our tests on 28 metals, its plasma frequencies missed the measured ones by 13% in the median and were mostly too high, most of all in the magnets Fe and FeSn, at 1.7 and 2.6 times the measured."}, "notes": ["BoltzTraP2 interpolated the bands from 2436 irreducible k-points. The sums over the Fermi surface are at 300 K, without spin–orbit coupling. The plasma frequency is Drude's, unscreened. All electrons are taken to have one mean free path λ, which isn't calculated. Correlations that make electrons heavier are left out."], "structure": {"cell": {"a": 4.584, "c": 18.314}, "sites": [["Mg", "1a", 0, 0, 0], ["Mg", "2g", 0, 0, 0.2517], ["Ag", "1b", 0, 0, 0.5], ["In", "1c", 0.5, 0.5, 0], ["In", "1d", 0.5, 0.5, 0.5], ["In", "2h", 0.5, 0.5, 0.2514], ["In", "4i", 0, 0.5, 0.126], ["In", "4i", 0, 0.5, 0.3786]], "relaxed_in": "r²SCAN", "starting_structure": "a calculated one from the Alexandria database"}, "values": {"plasma_frequency_eV": 8.06, "rms_fermi_velocity_1e5_m_per_s": 12.9, "resistivity_times_mean_free_path_1e-16_ohm_m2": 10.3, "lowest_plasma_frequency_eV": 7.71, "highest_plasma_frequency_eV": 8.22, "resistivity_times_mean_free_path_along_best_axis_1e-16_ohm_m2": 9.85, "resistivity_times_mean_free_path_along_worst_axis_1e-16_ohm_m2": 11.2}, "ground_state": {"method": "r²SCAN", "program": "dft", "energy_above_hull_meV_per_atom": 33, "magnetic_order": "none"}, "notes_on_the_results": {"notes": ["The plasma frequency is 8.22 eV in the ab plane and 7.71 along c, with a root mean square of 8.06. On their own k-mesh, these sums have 0.36 states per eV and atom at the Fermi level.", "The resistivity times λ is 9.85 × 10⁻¹⁶ Ω m² in the ab plane and 11.2 along c, with a harmonic mean of 10.3."]}, "run_times": {"this_property": ["r²SCAN single point with band energies, 12 runs (16 atoms, 144 k-points): from 20 s (bands at 30 k-points) to 3.0 min (bands at 1,218 k-points) on 16 vCPUs, summing to 15 min.", "BoltzTraP2, band interpolation and Boltzmann transport, 6 runs (16 atoms): from 11 s (11 bands, 30 irreducible k-points) to 61 s (13 bands, 2,436 irreducible k-points) on 4 vCPUs (Intel Xeon), summing to 2.6 min.", "Together these used 4.3 vCPU-hours."]}}